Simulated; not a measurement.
{"formula": "Sc4Os7Ge6", "space_group": "Im-3m", "property": "Mössbauer parameters", "of": {"nucleus": "189Os"}, "method": {"name": "r²SCAN", "program": "dft", "known_error": "These runs use the DFT code's usual PAW data, as the ground state did."}, "notes": ["The parameters are for atoms at rest. Velocities are for the γ ray of 36.2 keV. The coupling is eQVzz, for the ground level's tabulated quadrupole moment Q of +860 mb (Stone, IAEA, INDC(NDS)-0833, 2021). A site's number counts its element's sites in the structure's order.", "The hyperfine field rests on the calculated magnetic order, leaves out its orbital and dipolar parts, which can be as large, and isn't given as a value. It has hardly been tested at this nucleus, and may be several times off.", "The isomer shift is against a source of ¹⁸⁹Ir, from the density at the nucleus by a straight line that is fitted to the measured shifts of 5 sites. So few sites, none of them in an alloy, make the known error itself unsure, and three of them are complex ions, which we calculated in salts of our own choice. We haven't compared this nucleus's calculated couplings with measured ones.", "Spin–orbit coupling is left out, which can move the gradients at and beside Os. In our tests it moved some heavy elements' by next to nothing, and Bi's in Bi₂Se₃ by over half.", "The gradients are those of the magnetic state, whose order, uneven filling of the orbitals or slight distortion can give a site a gradient or an asymmetry that the structure's symmetry forbids."], "caution": "The crystal's structure or ground state is in some doubt; see the notes after the results.", "values": {"sites": {"Os1": {"isomer_shift_mm_per_s": 0.5, "quadrupole_coupling_mm_per_s": 0, "contact_hyperfine_field_T": null}, "Os2": {"isomer_shift_mm_per_s": -0.09, "quadrupole_coupling_mm_per_s": 0.29, "Vzz_1e21_V_per_m2": 0.4, "asymmetry": 0, "Vzz_axis": "along ⟨100⟩", "contact_hyperfine_field_T": null}}, "mean_isomer_shift_mm_per_s": -0.01}, "structure": {"cell": {"a": 8.132}, "sites": [["Sc", "8c", 0.25, 0.25, 0.25], ["Os", "2a", 0, 0, 0], ["Os", "12d", 0.25, 0, 0.5], ["Ge", "12e", 0.3063, 0, 0]], "relaxed_in": "r²SCAN", "starting_structure": "a calculated one from the Materials Project"}, "ground_state": {"method": "r²SCAN", "program": "dft", "energy_above_hull_meV_per_atom": 29, "magnetic_order": "ferromagnetic", "kind_of_order_is_decided_in_this_method": false}, "notes_on_the_results": {"notes": ["At Os1 the calculation gives a contact hyperfine field of +0.2 T, counted as positive along the crystal's net spin moment.", "At Os2, a coarser mesh of k-points changes the quadrupole coupling by 0.04 mm/s.", "At Os2 the calculation gives a contact hyperfine field of +2.6 T, counted as positive along the crystal's net spin moment.", "By Löwdin's projections in the DFT code, Os1's d orbitals hold 7.28 electrons; Os2's d orbitals hold 7.09 electrons, and dxy + dx²−y² − (dxz + dyz)/2 − dz² is +0.25, with z along the axis of Vzz. These counts move charge from anions to cations, so they compare only between sites with like neighbours, and to about 0.03 electron. A positive imbalance makes Vzz more positive, but uneven p orbitals, which aren't counted, often outweigh it.", "The remaining notes are on the crystal's structure and ground state.", "The magnetic order is undecided, since the lowest states are too close to rank with confidence. DFT often gives a metal weak moments that the real one lacks, so this one's may not be real.", "The moments vanish in a run with spin–orbit coupling, so the magnetic order that is given may exist only without it."]}, "run_times": {"this_property": ["r²SCAN single point with electric field gradients (17 atoms, 9×9×9 k-mesh, spin-polarised): 2.7 min on 4 vCPUs (Intel Xeon).", "r²SCAN single point with electric field gradients on a coarser k-mesh as a check (17 atoms, 7×7×7 k-mesh, spin-polarised): 2.2 min on 4 vCPUs (Intel Xeon).", "r²SCAN single point (17 atoms, 7×7×7 k-mesh, spin-polarised): 33 s on 16 vCPUs (AMD EPYC).", "Together these used 28 vCPU-minutes."]}}